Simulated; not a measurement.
{"subject": "A step of wet etching: the Si–Si bond of SiH₂–Si on an edge of a ten-atom cage cut from silicon and capped with H, as on a (100) face, attacked in water by HF₂⁻, with 3 further water molecules", "context": "The cluster is a free molecule that stands for one site of silicon, with no lattice to hold it. The etchant is met in buffered and dilute HF. Clusters and etchants are crossed systematically, so this needn't be a workable etch, and one step's rate isn't a film's etch rate.", "cluster_smiles": "[SiH2]1[SiH]2[SiH2][SiH]3[SiH2][SiH]1[SiH2][SiH:2]([SiH2]2)[SiH2:1]3", "etchant_smiles": "[F-:3].F", "numbered_atoms": "1 is the centre, 2 leaves it, and 3 or an atom like it attacks. Protons on N, O, S and halogens are free to move, so the names are of the starting forms.", "total_charge": -1, "method": {"search": "A learned potential (OrbMol-v2), with a correction for the solvent that we fitted to DFT, searched at random for the complexes, intermediates and saddles, with protons passing directly or by way of the other molecules. It kept only paths on which the named etchant breaks the named bond, though a water may bind the centre too, and which leave the cluster's other bonds whole. So an attack by another of the molecules, on another bond or on a capping group may be faster. Most of that search ran on a quicker network that we taught to copy the potential, which then refined the lowest. All structures are closed shells, so no path by way of radicals, or of the solid's own electrons and holes, was searched.", "structures_and_vibrations": "B3LYP-D4 in PySCF, in a C-PCM continuum of water with SMD's radii (but at least 2 Å for metals), then converged the lowest candidates, followed each saddle downhill to both its ends by relaxations in short steps, and gave the vibrations, by differences of its forces. Its basis is def2-SVP on H to F, and def2-TZVP on heavier atoms without the main groups' f functions, with diffuse functions on N, chalcogens and halogens. Every structure, vibration and energy here is from DFT or beyond. ", "energies": "Final energies are single points by PySCF, in the def2-TZVPD basis with density fitting, in SMD's continuum of water at 25 °C, with SMD18's radii for Br and I and at least 2 Å for each metal. Elements past Kr have def2's scalar-relativistic core potentials, and there is no other relativity, no spin–orbit coupling and no counterpoise correction. The second continuum is C-PCM, with 1.2 times the van der Waals radii (1.32 Å for H, and at least 2.4 Å for metals) and no surface tensions. The values in a vacuum are on the same structures. There most ions with two or more negative charges don't bind their last electrons, which only the basis holds in. CCSD(T) is a composite estimate of its basis limit in a vacuum, with ωB97M-V's solvation energy added: Hartree–Fock in quadruple zeta, MP2's correlation extrapolated from triple and quadruple zeta (both by PySCF), and Psi4's DLPNO-CCSD(T) less its local MP2 in triple zeta, with its normal cut-offs, but for a tight one on pairs and looser ones on triples. The bases are jun-cc-pV(n+d)Z for H, B to F and Al to Cl, cc-pwCVnZ for the d block, and aug-cc-pwCVnZ less its highest diffuse shell for the heavier p block, with core potentials from Cu on. The d block's outer cores and the heavier p block's d shells are correlated, and other cores are frozen. On 14 small reactions of ours, the local approximation was 0.014 eV (0.6% of their mean size) from canonical CCSD(T) on average, and at most 0.04 eV (3%), and bound every complex a little too weakly.", "charges_and_bond_orders": "Charges, Wiberg's bond orders (both in intrinsic atomic orbitals) and frontier levels are ωB97M-V's in SMD. Atoms are numbered by their lines in that point's own structure, and angles are in degrees.", "free_energies": "A free energy adds to each method's energy the zero-point and thermal terms of a rigid rotor and harmonic oscillator, with Grimme's free-rotor entropy for soft modes, at 1 mol/L. Each state is the lowest arrangement that was found for it, with no symmetry number or entropy of conformers, so values are for one bond. Changes of conformer and of hydrogen bonds, the moves of protons away from an intermediate's centre or within the reactants' and products' complexes, and a metal's uptake of water are all taken to be fast.", "barriers_and_rates": "The barrier is the largest rise in free energy along the path, from the separate reactants, their complex, or any intermediate that is reached before that rise's top. B3LYP-D4, with estimated thermal terms, judges which minima off the path are so reached. But where such a minimum seemed deep enough to raise the barrier, and its way in lay within about 30 kJ/mol of that top, ωB97M-V at 25 °C settles it for all methods. Every method's barrier is along the path that is lowest by ωB97M-V, which needn't be its own lowest. Rates are Eyring's, with no tunnelling or recrossing. The continuum is that of pure water at 25 °C at every temperature, which is a rough stand-in for a hot or concentrated bath, and its own entropy is counted in the energy. Bringing molecules together costs a gas's entropy here, so a barrier from the separate reactants probably grows too fast with temperature, by roughly 15 kJ/mol in 100 K, and these rates give no reliable activation energy."}, "known_errors": "These calculations missed their check against measurements, in every method. On 31 measured rates of molecules in water, ωB97M-V's barriers are 13 kJ/mol (17%) off on average, which is over a hundredfold in rate. It orders 49 of 53 clearly different pairs of molecules' rates rightly, but its differences are about as far off as the measured ones are large. Against 19 etch rates of Si, Ge and their compounds, each taken as one site's barrier, it's 27 kJ/mol (30%) off, and orders only 16 of 21 clear pairs rightly, so it doesn't predict selectivities. Its 22 activation energies are 30 kJ/mol (51%) too low on average. No molecule tested an oxidation, fluoride's attack on Si, or any bond of Si or Ge but Si–O, and nothing tested HfO₂, ZrO₂, a low-k film or any III–V compound but AlN. For Si–Si and Si–H bonds, ωB97M-V's barriers are 4 kJ/mol (5%) off on average against five etch rates of silicon, in baths with no oxidant. In our own tests, three new searches in place of the one, with an earlier and less thorough way of following them up, moved 102 barriers by 4 kJ/mol (6%) on average, 13 of them by over 10, and by at most 26. Converging and vibrating the structures again in a triple-zeta basis on every atom moved 21 smaller cases' barriers by 1.2 kJ/mol (1.4%) on average, and by at most 4. The forces leave out the grid's response. Adding it, on a finer grid, moved 34 structures' free energies by 0.3 kJ/mol on average (0.4% of a typical barrier), and by at most 3.", "separate_reactants": {"about": "The zero of every level is the cluster alone at 1 mol/L, and the etchant together with its waters at 1 mol/L, each in the continuum. The etchant's waters are arranged as in a further search, for forms with fewer hydrogen bonds, whose softer vibrations lower the free energy. ", "cluster": {"centre": "Si10", "centre's_charge": 0.24, "centre's_neighbours": [{"atoms": "Si10–Si8", "group": "SiH(Si)(Si), which leaves", "length_ang": 2.347, "bond_order": 0.99, "charge": 0.03}, {"atoms": "Si10–Si4", "group": "SiH(Si)(Si)", "length_ang": 2.348, "bond_order": 0.99, "charge": 0.03, "angle_from_the_leaving_atom": 110}, {"atoms": "Si10–H25", "group": "H", "length_ang": 1.49, "bond_order": 0.96, "charge": -0.1, "angle_from_the_leaving_atom": 110}, {"atoms": "Si10–H26", "group": "H", "length_ang": 1.49, "bond_order": 0.96, "charge": -0.1, "angle_from_the_leaving_atom": 110}], "highest_filled_eV": -9.508, "lowest_empty_eV": 0.382}, "etchant_with_its_waters": {"molecules": "HF₂⁻ + 3 H₂O", "highest_filled_eV": -11.33, "imaginary_modes_counted_as_real_per_cm": ["52i"]}}, "mechanism": "associative: the centre takes a new group, and the bond breaks afterwards", "lowest_path_found": [{"point": "the reactants' complex", "molecules": "Si₁₀H₁₆ + HF₂⁻ + 3 H₂O", "free_energy_at_25_C_kJ_per_mol": {"ωB97M-V": 35.9, "PBE0-D3(BJ)": 33.4, "r²SCAN-D4": 32.3, "LC-ωPBE-D3(BJ)": 36.0, "ωB97M-V in C-PCM": 39.2}, "energy_without_thermal_terms_by_ωB97M-V_kJ_per_mol": -26.9, "centre": "Si10", "centre's_charge": 0.23, "centre's_neighbours": [{"atoms": "Si10–Si8", "group": "SiH(Si)(Si), which leaves", "length_ang": 2.346, "bond_order": 0.99, "charge": 0.04}, {"atoms": "Si10–Si4", "group": "SiH(Si)(Si)", "length_ang": 2.346, "bond_order": 0.99, "charge": 0.03, "angle_from_the_leaving_atom": 110}, {"atoms": "Si10–H30", "group": "H", "length_ang": 1.49, "bond_order": 0.96, "charge": -0.1, "angle_from_the_leaving_atom": 110}, {"atoms": "Si10–H31", "group": "H", "length_ang": 1.484, "bond_order": 0.96, "charge": -0.1, "angle_from_the_leaving_atom": 110}]}, {"point": "saddle 1", "what": "Between the two ends of its descents, Si10–F11 forms, H32 moves from F11 to O13 and H33 moves from O13 to F12.", "unstable_mode_per_cm": "164i", "that_mode_mostly_changes": ["Si10–F11", "F11–H32", "F12–H33"], "free_energy_at_25_C_kJ_per_mol": {"ωB97M-V": 80.1, "PBE0-D3(BJ)": 77.4, "r²SCAN-D4": 70.6, "LC-ωPBE-D3(BJ)": 86.5, "ωB97M-V in C-PCM": 78.3}, "energy_without_thermal_terms_by_ωB97M-V_kJ_per_mol": 7.9, "centre": "Si10", "centre's_charge": 0.43, "centre's_neighbours": [{"atoms": "Si10–Si8", "group": "SiH(Si)(Si), which leaves", "length_ang": 2.347, "bond_order": 0.97, "charge": 0.03}, {"atoms": "Si10–Si4", "group": "SiH(Si)(Si)", "length_ang": 2.42, "bond_order": 0.87, "charge": -0.05, "angle_from_the_leaving_atom": 102}, {"atoms": "Si10–F11", "group": "F", "length_ang": 2.174, "bond_order": 0.17, "charge": -0.69, "hydrogen_bonds_accepted": 1, "angle_from_the_leaving_atom": 85}, {"atoms": "Si10–H30", "group": "H", "length_ang": 1.485, "bond_order": 0.93, "charge": -0.14, "angle_from_the_leaving_atom": 118}, {"atoms": "Si10–H31", "group": "H", "length_ang": 1.485, "bond_order": 0.93, "charge": -0.14, "angle_from_the_leaving_atom": 118}], "other_changing_bonds": [{"atoms": "F11–H32", "length_ang": 1.406, "bond_order": 0.21}, {"atoms": "F12–H33", "length_ang": 1.214, "bond_order": 0.34}, {"atoms": "O13–H32", "length_ang": 1.041, "bond_order": 0.62}, {"atoms": "O13–H33", "length_ang": 1.143, "bond_order": 0.49}]}, {"point": "intermediate 1", "what": "an adduct", "molecules": "Si₁₀H₁₆F⁻ + HF + 3 H₂O", "free_energy_at_25_C_kJ_per_mol": {"ωB97M-V": 62.4, "PBE0-D3(BJ)": 62.4, "r²SCAN-D4": 56.3, "LC-ωPBE-D3(BJ)": 76.0, "ωB97M-V in C-PCM": 60.3}, "energy_without_thermal_terms_by_ωB97M-V_kJ_per_mol": -9.6, "centre": "Si10", "centre's_charge": 0.57, "centre's_neighbours": [{"atoms": "Si10–Si8", "group": "SiH(Si)(Si), which leaves", "length_ang": 2.5, "bond_order": 0.76, "charge": -0.1}, {"atoms": "Si10–Si4", "group": "SiH(Si)(Si)", "length_ang": 2.353, "bond_order": 0.95, "charge": -0.0, "angle_from_the_leaving_atom": 96}, {"atoms": "Si10–F11", "group": "F", "length_ang": 1.863, "bond_order": 0.3, "charge": -0.66, "hydrogen_bonds_accepted": 1, "angle_from_the_leaving_atom": 173}, {"atoms": "Si10–H30", "group": "H", "length_ang": 1.491, "bond_order": 0.91, "charge": -0.16, "angle_from_the_leaving_atom": 90}, {"atoms": "Si10–H31", "group": "H", "length_ang": 1.492, "bond_order": 0.9, "charge": -0.16, "angle_from_the_leaving_atom": 88}]}, {"point": "held point 1", "what": "No clearly lower saddle was found for this part, in which Si10–Si8 breaks. So B3LYP-D4 held that bond at a series of lengths, and relaxed each structure from its neighbour, starting from an arrangement that the learned potential had searched for. This is that scan's highest point.", "scan's_lengths_ang": [2.5, 2.6, 2.77, 2.93, 3.08, 3.24, 3.4, 3.56, 3.72, 3.88, 4.04, 4.2, 4.37], "scan's_B3LYP-D4_energies_above_a_minimum_with_the_bond_whole_kJ_per_mol": [4.3, 5.6, 8.9, 21.1, 23.1, 25.9, 29.1, 32.7, 36.5, 40.5, 44.5, 48.7, 51.1], "free_energy_at_25_C_kJ_per_mol": {"ωB97M-V": 98.3, "PBE0-D3(BJ)": 109.3, "r²SCAN-D4": 100.3, "LC-ωPBE-D3(BJ)": 131.5, "ωB97M-V in C-PCM": 95.0}, "energy_without_thermal_terms_by_ωB97M-V_kJ_per_mol": 32.7, "centre": "Si10", "centre's_charge": 0.93, "centre's_neighbours": [{"atoms": "Si10–Si8", "group": "SiH(Si)(Si), which leaves", "length_ang": 4.366, "bond_order": 0, "charge": -0.42}, {"atoms": "Si10–Si4", "group": "SiH(Si)(Si)", "length_ang": 2.345, "bond_order": 0.97, "charge": -0.03, "angle_from_the_leaving_atom": 76}, {"atoms": "Si10–F11", "group": "F", "length_ang": 1.648, "bond_order": 0.59, "charge": -0.6, "hydrogen_bonds_accepted": 0, "angle_from_the_leaving_atom": 158}, {"atoms": "Si10–H30", "group": "H", "length_ang": 1.479, "bond_order": 0.92, "charge": -0.16, "angle_from_the_leaving_atom": 93}, {"atoms": "Si10–H31", "group": "H", "length_ang": 1.48, "bond_order": 0.92, "charge": -0.16, "angle_from_the_leaving_atom": 56}]}, {"point": "intermediate 2", "what": "an intermediate with the bond broken and a new group on the centre", "molecules": "Si₁₀H₁₆F⁻ + HF + 3 H₂O", "free_energy_at_25_C_kJ_per_mol": {"ωB97M-V": 86.6, "PBE0-D3(BJ)": 92.7, "r²SCAN-D4": 87.3, "LC-ωPBE-D3(BJ)": 115.6, "ωB97M-V in C-PCM": 83.6}, "energy_without_thermal_terms_by_ωB97M-V_kJ_per_mol": 17.6, "centre": "Si10", "centre's_charge": 0.88, "centre's_neighbours": [{"atoms": "Si10–Si8", "group": "SiH(Si)(Si), which leaves", "length_ang": 3.516, "bond_order": 0.06, "charge": -0.32}, {"atoms": "Si10–Si4", "group": "SiH(Si)(Si)", "length_ang": 2.348, "bond_order": 0.96, "charge": -0.0, "angle_from_the_leaving_atom": 90}, {"atoms": "Si10–F11", "group": "F", "length_ang": 1.661, "bond_order": 0.56, "charge": -0.61, "hydrogen_bonds_accepted": 0, "angle_from_the_leaving_atom": 165}, {"atoms": "Si10–H30", "group": "H", "length_ang": 1.48, "bond_order": 0.92, "charge": -0.16, "angle_from_the_leaving_atom": 69}, {"atoms": "Si10–H31", "group": "H", "length_ang": 1.479, "bond_order": 0.92, "charge": -0.16, "angle_from_the_leaving_atom": 71}]}, {"point": "saddle 2", "what": "Between the two ends of its descents, H32 moves from F12 to Si8.", "unstable_mode_per_cm": "869i", "that_mode_mostly_changes": ["F12–H32", "Si8–H32"], "free_energy_at_25_C_kJ_per_mol": {"ωB97M-V": 86.9, "PBE0-D3(BJ)": 92.6, "r²SCAN-D4": 81.9, "LC-ωPBE-D3(BJ)": 107.0, "ωB97M-V in C-PCM": 87.3}, "energy_without_thermal_terms_by_ωB97M-V_kJ_per_mol": 36.0, "centre": "Si10", "centre's_charge": 0.88, "centre's_neighbours": [{"atoms": "Si10–Si8", "group": "SiH(Si)(Si), which leaves", "length_ang": 3.664, "bond_order": 0.04, "charge": -0.12}, {"atoms": "Si10–Si4", "group": "SiH(Si)(Si)", "length_ang": 2.351, "bond_order": 0.96, "charge": -0.0, "angle_from_the_leaving_atom": 87}, {"atoms": "Si10–F11", "group": "F", "length_ang": 1.663, "bond_order": 0.56, "charge": -0.59, "hydrogen_bonds_accepted": 1, "angle_from_the_leaving_atom": 168}, {"atoms": "Si10–H30", "group": "H", "length_ang": 1.48, "bond_order": 0.92, "charge": -0.15, "angle_from_the_leaving_atom": 74}, {"atoms": "Si10–H31", "group": "H", "length_ang": 1.481, "bond_order": 0.92, "charge": -0.16, "angle_from_the_leaving_atom": 68}], "other_changing_bonds": [{"atoms": "Si8–H32", "length_ang": 1.819, "bond_order": 0.58}, {"atoms": "F12–H32", "length_ang": 1.206, "bond_order": 0.34}], "other_imaginary_modes_counted_as_real_per_cm": ["14i", "8i"]}, {"point": "the products' complex", "molecules": "Si₁₀H₁₇F₂⁻ + 3 H₂O", "free_energy_at_25_C_kJ_per_mol": {"ωB97M-V": -45.2, "PBE0-D3(BJ)": -13.2, "r²SCAN-D4": -32.6, "LC-ωPBE-D3(BJ)": -19.5, "ωB97M-V in C-PCM": -39.8}, "energy_without_thermal_terms_by_ωB97M-V_kJ_per_mol": -114.1, "centre": "Si10", "centre's_charge": 1.0, "centre's_neighbours": [{"atoms": "Si10–Si8", "group": "SiH₂(Si)(Si), which leaves", "length_ang": 7.013, "bond_order": 0, "charge": 0.21}, {"atoms": "Si10–Si4", "group": "SiH(Si)(Si)", "length_ang": 2.359, "bond_order": 0.92, "charge": -0.02}, {"atoms": "Si10–F11", "group": "F", "length_ang": 1.752, "bond_order": 0.44, "charge": -0.68, "hydrogen_bonds_accepted": 0}, {"atoms": "Si10–F12", "group": "F", "length_ang": 1.861, "bond_order": 0.35, "charge": -0.63, "hydrogen_bonds_accepted": 2}, {"atoms": "Si10–H30", "group": "H", "length_ang": 1.487, "bond_order": 0.9, "charge": -0.19}, {"atoms": "Si10–H31", "group": "H", "length_ang": 1.487, "bond_order": 0.9, "charge": -0.2}]}], "barrier": {"at_25_C_kJ_per_mol": {"ωB97M-V": 98.3, "PBE0-D3(BJ)": 109.3, "r²SCAN-D4": 100.3, "LC-ωPBE-D3(BJ)": 131.5, "ωB97M-V in C-PCM": 95.0}, "range_over_the_methods_kJ_per_mol": 36.5, "that_range_as_percent_of_ωB97M-V's_barrier": 37, "by_ωB97M-V_it_runs": "from the separate reactants to held point 1", "its_parts_by_ωB97M-V_kJ_per_mol": {"energy_in_a_vacuum": -53.7, "the_continuum": 86.4, "zero_point_energy": 6.0, "thermal_enthalpy": -2.6, "minus_T_times_entropy": 62.1}, "the_same_rise_by_the_structures'_B3LYP-D4_kJ_per_mol": 129.9}, "rates": [{"celsius": 25, "barrier_by_ωB97M-V_kJ_per_mol": 98.3, "log10_of_the_rate_per_second_with_1_mol_per_L_of_etchant": {"ωB97M-V": -4.4, "PBE0-D3(BJ)": -6.4, "r²SCAN-D4": -4.8, "LC-ωPBE-D3(BJ)": -10.2, "ωB97M-V in C-PCM": -3.8}, "log10_of_the_dilute_rate_constant_from_the_separate_reactants_by_ωB97M-V_L_per_mol_s": -4.4}, {"celsius": 80, "barrier_by_ωB97M-V_kJ_per_mol": 109.8, "log10_of_the_rate_per_second_with_1_mol_per_L_of_etchant": {"ωB97M-V": -3.4, "PBE0-D3(BJ)": -5.0, "r²SCAN-D4": -3.7, "LC-ωPBE-D3(BJ)": -8.3, "ωB97M-V in C-PCM": -2.9}}], "net_reaction": {"about": "That bond's reaction with the neutral reagent, between separate molecules in the continuum with no explicit water, each at 1 mol/L but for water, which is pure. Against eight measured equilibria, ωB97M-V's net reactions are 28 kJ/mol (109%) too favourable for the four in which HF replaces a borate's OH, and 6 (47%) off on average for the rest. Against the NBS tables (Wagman et al., J. Phys. Chem. Ref. Data 11, Suppl. 2, 1982), ωB97M-V in SMD hydrates a lone HF 14 kJ/mol (43%) too weakly, and a water 4 kJ/mol (16%) too strongly, which by itself makes the side with HF too high.", "smiles": "F + [SiH2]1[SiH]2[SiH2][SiH]3[SiH2][SiH]1[SiH2][SiH]([SiH2]2)[SiH2]3 >> F[SiH2][SiH]1[SiH2][SiH]2[SiH2][SiH2][SiH2][SiH]([SiH2]1)[SiH2]2", "free_energy_at_25_C_kJ_per_mol": {"ωB97M-V": -63.1, "PBE0-D3(BJ)": -41.7, "r²SCAN-D4": -58.3, "LC-ωPBE-D3(BJ)": -45.7, "CCSD(T)": -54.3, "ωB97M-V in C-PCM": -62.8}, "energy_without_thermal_terms_by_ωB97M-V_kJ_per_mol": -90.4}, "other_saddles_or_held_points": {"about": "These are the structures' own B3LYP-D4 energies, with no thermal terms, above the reactants' complex. None is on the paths above.", "list": [{"between": ["the reactants' complex", "an adduct"], "is_a_saddle": true, "energy_kJ_per_mol": 85.5, "changing_bonds_ang": ["Si–Si 2.52", "Si–O 1.93", "F–H 1.15", "O–H 1.20"]}, {"between": ["the reactants' complex", "a side reaction's product"], "is_a_saddle": true, "energy_kJ_per_mol": 86.0, "changing_bonds_ang": ["Si–Si 2.94", "O–H 1.19", "O–H 1.54", "O–H 1.23", "O–H 1.03"]}, {"between": ["the products' complex", "an intermediate with the bond broken and a new group on the centre"], "is_a_saddle": true, "energy_kJ_per_mol": 87.1, "changing_bonds_ang": ["Si–H 2.08", "O–H 1.07", "O–H 1.12", "O–H 1.31"]}, {"between": ["the reactants' complex", "an adduct"], "is_a_saddle": true, "energy_kJ_per_mol": 119.2, "changing_bonds_ang": ["Si–F 1.91", "Si–F 1.78", "F–H 2.70"]}, {"between": ["the products' complex", "an adduct"], "is_a_saddle": true, "energy_kJ_per_mol": 123.8, "changing_bonds_ang": ["Si–Si 3.58", "Si–H 2.44"]}]}, "starts_in_the_search": 9220, "doubts": ["Some of these results are doubtful; see the notes after them."], "series": ["A bond on an edge of a ten-atom cage cut from silicon and capped with H, as on a (100) face, in which what changes is the centre's groups", "Si–Si bonds of a centre with H in cages cut from silicon, in which what changes is the site", "MH₂–M′ in a ten-atom cage, as on a (100) face, in which what changes is the elements", "SiH₂–Si on an edge of a ten-atom cage cut from silicon and capped with H, as on a (100) face with each etchant"], "structures_ang": {"the separate cluster": ["Si 2.608 -0.470 -0.555", "Si 1.339 -1.629 1.045", "Si -0.480 -2.666 -0.016", "Si -1.821 -1.046 -1.058", "Si -0.543 0.114 -2.649", "Si 1.279 1.159 -1.601", "Si 0.479 2.664 0.014", "Si -0.793 1.516 1.619", "Si 0.545 -0.113 2.651", "Si -2.605 0.468 0.556", "H 3.126 -1.426 -1.574", "H 3.776 0.179 0.103", "H 2.189 -2.660 1.708", "H -1.287 -3.418 0.986", "H 0.016 -3.638 -1.030", "H -2.979 -1.706 -1.727", "H -0.052 -0.833 -3.688", "H -1.392 1.138 -3.322", "H 2.089 1.896 -2.615", "H -0.364 3.701 -0.643", "H 1.624 3.352 0.674", "H -1.299 2.478 2.642", "H -0.253 -0.840 3.678", "H 1.694 0.539 3.339", "H -3.433 -0.253 1.562", "H -3.466 1.494 -0.097"], "the reactants' complex": ["Si 2.775 -3.064 -1.149", "Si 0.819 -3.854 -0.122", "Si 0.528 -2.774 1.943", "Si 0.360 -0.452 1.633", "Si 2.348 0.294 0.632", "Si 2.624 -0.743 -1.455", "Si 0.774 -0.236 -2.807", "Si -1.190 -1.065 -1.827", "Si -1.007 -3.384 -1.518", "Si -1.494 -0.031 0.257", "F -3.708 3.621 0.920", "F -2.464 4.187 -0.910", "O -2.247 2.791 2.982", "O 0.138 3.665 -0.670", "O 0.337 3.479 2.133", "H 2.962 -3.740 -2.463", "H 3.958 -3.381 -0.301", "H 0.923 -5.328 0.093", "H 1.681 -3.084 2.834", "H -0.706 -3.287 2.603", "H 0.172 0.207 2.957", "H 2.340 1.770 0.457", "H 3.497 -0.054 1.515", "H 3.870 -0.239 -2.103", "H 0.956 -0.817 -4.167", "H 0.664 1.244 -2.953", "H -2.355 -0.766 -2.710", "H -0.823 -4.061 -2.832", "H -2.261 -3.908 -0.907", "H -2.717 -0.575 0.912", "H -1.686 1.428 0.067", "H -3.086 3.902 0.002", "H -2.821 3.048 2.218", "H -2.370 1.835 3.083", "H -0.828 3.828 -0.799", "H 0.315 2.831 -1.130", "H 0.280 3.504 1.153", "H -0.560 3.207 2.430"], "saddle 1": ["Si -0.154 -0.025 4.069", "Si 0.998 1.202 2.435", "Si -0.413 2.854 1.554", "Si -2.243 1.815 0.514", "Si -3.426 0.751 2.239", "Si -2.092 -0.957 3.133", "Si -1.463 -2.376 1.376", "Si -0.306 -1.220 -0.311", "Si 1.583 -0.219 0.665", "Si -1.689 0.369 -1.345", "F -1.361 -0.794 -3.152", "F 1.907 1.384 -3.840", "O 0.861 -0.700 -4.174", "O 2.760 -2.141 -2.944", "O 4.042 0.278 -2.726", "H 0.722 -1.104 4.611", "H -0.516 0.866 5.208", "H 2.229 1.801 3.032", "H -0.832 3.787 2.641", "H 0.365 3.662 0.570", "H -3.131 2.929 0.037", "H -4.685 0.142 1.717", "H -3.823 1.692 3.328", "H -2.827 -1.736 4.174", "H -0.594 -3.470 1.901", "H -2.677 -3.023 0.800", "H 0.203 -2.254 -1.257", "H 2.503 -1.289 1.148", "H 2.328 0.569 -0.357", "H -3.088 -0.016 -1.664", "H -1.052 1.417 -2.184", "H -0.077 -0.748 -3.723", "H 1.331 0.330 -4.015", "H 1.471 -1.339 -3.708", "H 3.301 -1.331 -2.762", "H 2.474 -2.459 -2.074", "H 4.094 0.573 -1.804", "H 3.277 0.780 -3.111"], "intermediate 1": ["Si -0.823 0.838 -3.890", "Si -2.448 -0.442 -2.783", "Si -2.673 0.403 -0.607", "Si -0.675 0.243 0.621", "Si 1.002 1.383 -0.568", "Si 1.230 0.629 -2.776", "Si 1.822 -1.633 -2.617", "Si 0.218 -2.709 -1.280", "Si -1.715 -2.663 -2.615", "Si -0.125 -1.996 1.092", "F -0.392 -1.694 2.910", "F -0.607 1.946 4.770", "O 0.788 0.049 4.445", "O 2.683 1.366 3.048", "O 0.879 3.455 3.012", "H -0.679 0.373 -5.300", "H -1.241 2.269 -3.941", "H -3.749 -0.327 -3.507", "H -3.758 -0.334 0.104", "H -3.095 1.833 -0.669", "H -0.905 1.043 1.862", "H 0.701 2.844 -0.538", "H 2.317 1.207 0.116", "H 2.268 1.442 -3.480", "H 3.180 -1.700 -1.996", "H 1.964 -2.209 -3.988", "H 0.635 -4.157 -1.301", "H -2.816 -3.456 -1.989", "H -1.535 -3.220 -3.991", "H 1.288 -2.358 1.404", "H -1.193 -3.034 1.187", "H 0.243 3.008 3.611", "H -0.012 1.075 4.633", "H 0.343 -0.619 3.855", "H 2.821 1.023 2.151", "H 1.544 0.421 3.913", "H 2.108 2.161 2.930", "H 0.408 3.541 2.169"], "held point 1": ["Si -1.790 2.692 -2.840", "Si -2.951 0.724 -2.309", "Si -3.396 0.872 -0.015", "Si -1.469 1.161 1.302", "Si 0.348 2.306 0.325", "Si 0.395 2.488 -2.019", "Si 1.358 0.558 -2.946", "Si 0.427 -1.310 -1.858", "Si -1.705 -1.193 -2.862", "Si -0.884 -0.887 2.285", "F -1.851 -1.070 3.607", "F 1.780 -3.707 2.380", "O 2.761 -2.021 4.356", "O 2.449 -2.163 0.678", "O 3.366 -0.231 2.333", "H -1.741 2.887 -4.319", "H -2.490 3.879 -2.268", "H -4.274 0.731 -3.007", "H -4.110 -0.341 0.480", "H -4.296 2.035 0.235", "H -1.872 1.985 2.485", "H 0.303 3.681 0.907", "H 1.612 1.688 0.817", "H 1.157 3.737 -2.328", "H 2.831 0.672 -2.693", "H 1.224 0.696 -4.435", "H 0.968 -2.383 -2.798", "H -2.580 -2.341 -2.454", "H -1.735 -1.233 -4.362", "H 0.500 -0.914 2.806", "H -1.144 -2.082 1.450", "H 2.758 0.525 2.347", "H 2.031 -3.049 1.612", "H 2.348 -2.687 3.766", "H 1.719 -1.848 0.077", "H 2.044 -1.731 4.942", "H 2.769 -1.366 1.183", "H 3.143 -0.759 3.138"], "intermediate 2": ["Si 0.852 1.964 -3.951", "Si 0.064 3.069 -2.040", "Si 1.750 2.911 -0.416", "Si 2.448 0.715 0.051", "Si 2.667 -0.635 -1.861", "Si 1.010 -0.330 -3.497", "Si -1.045 -1.104 -2.671", "Si -1.630 -0.207 -0.565", "Si -1.894 2.036 -1.256", "Si 1.074 -0.265 1.683", "F 2.046 -0.430 3.019", "F -1.559 -3.810 2.297", "O -0.204 -2.712 4.439", "O -2.907 -1.850 2.054", "O -1.951 -0.588 4.257", "H -0.084 2.187 -5.091", "H 2.176 2.516 -4.366", "H -0.106 4.524 -2.353", "H 1.308 3.543 0.861", "H 2.946 3.674 -0.879", "H 3.810 0.817 0.667", "H 2.703 -2.062 -1.426", "H 4.003 -0.341 -2.459", "H 1.479 -1.039 -4.730", "H -0.936 -2.599 -2.633", "H -2.085 -0.830 -3.712", "H -0.168 -0.013 -0.137", "H -2.392 2.910 -0.145", "H -2.929 2.169 -2.331", "H -0.026 0.589 2.185", "H 0.636 -1.652 1.418", "H -2.157 -2.960 2.156", "H -0.609 -3.225 3.707", "H -0.326 -3.260 5.229", "H -2.623 -1.346 1.236", "H -1.267 -1.284 4.416", "H -1.451 0.208 4.021", "H -2.620 -1.288 2.825"], "saddle 2": ["Si 0.027 3.177 -3.103", "Si -1.557 2.929 -1.392", "Si -2.646 0.881 -1.740", "Si -1.199 -0.969 -1.853", "Si 0.765 -0.579 -3.088", "Si 1.709 1.560 -2.860", "Si 2.679 1.770 -0.736", "Si 1.103 1.237 0.936", "Si -0.510 2.943 0.707", "Si -0.775 -1.842 0.288", "F -1.617 -3.275 0.335", "F 1.910 0.472 3.748", "O 0.974 -3.707 3.401", "O 0.015 -1.309 4.288", "O -1.241 -5.138 2.540", "H 0.634 4.538 -3.046", "H -0.636 3.043 -4.432", "H -2.583 4.010 -1.510", "H -3.391 0.947 -3.030", "H -3.649 0.631 -0.665", "H -1.944 -2.055 -2.563", "H 1.768 -1.620 -2.720", "H 0.422 -0.795 -4.524", "H 2.708 1.721 -3.960", "H 3.199 3.160 -0.574", "H 3.869 0.869 -0.680", "H 0.387 0.110 0.207", "H 0.115 4.284 0.914", "H -1.580 2.821 1.742", "H 0.621 -2.253 0.554", "H -1.346 -1.075 1.419", "H 1.626 0.798 2.621", "H 1.505 -3.511 2.614", "H 0.638 -2.824 3.704", "H 0.709 -0.626 4.105", "H -0.739 -1.045 3.738", "H -0.449 -4.644 2.862", "H -1.517 -4.635 1.755"], "the products' complex": ["Si 3.640 -0.611 0.159", "Si 2.104 -1.349 -1.454", "Si 0.002 -1.796 -0.478", "Si 0.009 -1.450 1.840", "Si 0.689 0.760 2.247", "Si 2.769 1.272 1.254", "Si 2.447 2.978 -0.324", "Si 0.912 2.245 -1.941", "Si 1.787 0.359 -3.031", "Si -2.062 -1.884 2.884", "F -1.312 -2.749 4.210", "F -2.882 -0.961 1.492", "O -3.260 0.365 -2.293", "O -2.918 1.410 0.231", "O -3.961 -1.988 -0.825", "H 4.936 -0.266 -0.492", "H 3.906 -1.696 1.144", "H 2.636 -2.569 -2.129", "H -0.389 -3.199 -0.796", "H -0.989 -0.903 -1.130", "H 1.112 -2.297 2.387", "H -0.328 1.717 1.730", "H 0.792 0.994 3.716", "H 3.730 1.731 2.300", "H 1.944 4.207 0.352", "H 3.732 3.322 -0.997", "H 0.605 3.330 -2.915", "H 0.851 -0.103 -4.096", "H 3.072 0.736 -3.685", "H -2.879 -3.063 2.496", "H -2.650 -0.876 3.805", "H -2.848 0.580 0.756", "H -0.355 1.868 -1.260", "H -2.375 0.193 -2.651", "H -3.092 0.807 -1.424", "H -2.047 1.828 0.313", "H -3.578 -1.704 0.031", "H -3.750 -1.241 -1.425"]}, "notes_on_the_results": {"doubts": ["The highest point of the climb is held point 1, and no saddle, so the barrier is only a rough one.", "The structures' own method gives a barrier 32 kJ/mol higher, so ωB97M-V's own saddle may lie elsewhere."]}, "run_times": ["search by a learned potential (OrbMol-v2) plus a model of solvation (38 atoms): 848 s on 32 vCPUs (Intel Xeon).", "convergence of saddles, with the descents to their ends, by B3LYP-D4 in C-PCM water, in PySCF, 21 runs (38 atoms): 184 to 8,754 s each on 16 vCPUs (AMD EPYC, Intel Xeon).", "relaxation of the lowest candidates by B3LYP-D4 in C-PCM water, in PySCF, 6 runs (26 to 38 atoms): 52 to 2,120 s each on 16 vCPUs (AMD EPYC, Intel Xeon).", "vibrations by B3LYP-D4 in C-PCM water, in PySCF, 18 runs (26 to 38 atoms): 543 to 2,153 s each on 32 vCPUs (AMD EPYC, Intel Xeon).", "def2-TZVPD single points in PySCF, in four functionals in SMD water, and in ωB97M-V also in C-PCM and a vacuum, 12 runs (38 atoms): 640 to 1,225 s each on 16 vCPUs (AMD EPYC, Intel Xeon).", "search by a learned potential (OrbMol-v2) plus a model of solvation, 5 runs (12 to 38 atoms): 37 to 945 s each on 16 vCPUs (AMD EPYC, Intel Xeon).", "relaxed scan of a bond by B3LYP-D4 in C-PCM water, in PySCF (38 atoms): 5,336 s on 16 vCPUs (AMD EPYC).", "relaxation of the lowest candidates by B3LYP-D4 in C-PCM water, in PySCF, 5 runs (2 to 12 atoms): 12 to 130 s each on 4 vCPUs (AMD EPYC, Intel Xeon).", "vibrations by B3LYP-D4 in C-PCM water, in PySCF, 4 runs (2 to 12 atoms): 7 to 189 s each on 4 vCPUs (AMD EPYC, Intel Xeon).", "def2-TZVPD single points in PySCF, in four functionals in SMD water, and in ωB97M-V also in C-PCM and a vacuum, 4 runs (2 to 26 atoms): 11 to 874 s each on 4 vCPUs (AMD EPYC, Intel Xeon).", "search by a learned potential (OrbMol-v2) plus a model of solvation (2 atoms): 11 s on 4 vCPUs (AMD EPYC).", "def2-TZVPD single points in PySCF, in four functionals in SMD water, and in ωB97M-V also in C-PCM and a vacuum (28 atoms): 674 s on 8 vCPUs (Intel Xeon)."]}